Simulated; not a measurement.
{"formula": "NiPtF6", "space_group": "R-3", "property": "vacancy", "of": {"defect": "F vacancy", "charge": 0}, "method": {"name": "r²SCAN+U (U = 2.4 eV on Ni) supercell, relaxed in a fixed cell", "program": "dft", "known_error": ""}, "notes": ["It is in a ferromagnetic supercell of 104 atoms that repeats every 11.2 Å.", "With a U, the energy of elemental F has a shift that is fitted to measured formation enthalpies.", "In the compound the chemical potential of F is at most its element's, and wherever it is lower, the vacancy costs less by as much.", "Only the neutral defect was calculated, though in a crystal with a gap a charged one may cost less.", "The values leave out spin–orbit coupling.", "The remaining notes are on the crystal's structure and ground state.", "In our tests on five chlorides and bromides, the gap in r²SCAN with a U was up to 1.5 eV too narrow. We have tested no fluoride, whose gap may be several eV too narrow.", "With spin–orbit coupling a gap in r²SCAN+U is usually too narrow, so it needn't be nearer the real one than the gap without.", "r²SCAN+U can choose the wrong magnetic order, or give one to a crystal that really has none."], "values": {"formation_energy_with_its_atom_put_in_its_element_eV": 3.67, "element_as": "F₂'s fitted energy", "change_of_net_moment_muB": -1.0}, "structure": {"cell": {"a": 4.925, "c": 13.67}, "sites": [["Ni", "3a", 0, 0, 0], ["Pt", "3b", 0, 0, 0.5], ["F", "18f", 0.0061, 0.35, 0.2492]], "relaxed_in": "r²SCAN+U (U = 2.4 eV on Ni)", "starting_structure": "a measured one from the Crystallography Open Database"}, "ground_state": {"method": "r²SCAN+U", "program": "dft", "energy_above_hull_meV_per_atom": 0, "magnetic_order": "ferromagnetic"}, "notes_on_the_results": {"notes": ["Relaxing moves the nearest atoms: 1 Pt by 0.03 Å inwards; 1 Ni by 0.14 Å outwards.", "The crystal's gap in r²SCAN+U is 2.78 eV, and the vacancy leaves 5.0 electrons in it, about 0.4 eV above the valence band, and 1.0 empty states in it, about 2.3 eV above the valence band. Further filled levels lie up to about 0.2 eV above the valence band.", "Taken as a simple anion's, the vacancy frees one electron. A U can hold it on single atoms, so relaxations were started with it on chosen atoms, and with none chosen. In the lowest, no single atom with a U takes up much of it. Of the three starts, two ended in that state. The start with none chosen ended with it on no single atom with a U, 0.05 eV higher, and with a net moment of 27.0 μB in the cell against the lowest's 25.0. Other placements may be lower.", "A learned potential (PET-OMat) gave DFT its first guess, and found no other low minimum by pushing the atoms around this vacancy."]}, "run_times": {"this_property": ["The learned potential PET-OMat, relaxations of a supercell with a vacancy (103 atoms, 1 defect position): 85 s on 16 vCPUs (AMD EPYC).", "r²SCAN+U relaxation in a fixed cell, 4 runs (2×2×2 k-mesh, spin-polarised): from 2.1 min (103 atoms, 4 steps) to 3.2 min (103 atoms, 5 steps) on 16 vCPUs (AMD EPYC), summing to 9.8 min.", "r²SCAN+U single point (8 atoms, 104 k-points, spin-polarised): 22 s on 4 vCPUs (AMD EPYC).", "r²SCAN+U single point, 2 runs (spin-polarised): 15 s (8 atoms, 351 k-points) and 2.9 min (103 atoms, 3×3×3 k-mesh) on 16 vCPUs (AMD EPYC).", "Together these used 3.8 vCPU-hours.", "Its runs, timed or not, include those on the perfect crystal, but not any shared ones behind its element's energy."]}}